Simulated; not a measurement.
{"formula": "SrTe2F10", "space_group": "C2/c", "property": "point defect", "of": {"defect": "F vacancy", "site": ["F", "8f", 0.0587, 0.251, 0.5502]}, "method": {"name": "HSE06 supercell at one k-point, with the atoms held where r²SCAN+rVV10 left them after a search in PBEsol, and corrected for its size", "program": "VASP 6.6.1, with our DFT code for the band gap and the permittivities, and pydefect 0.10.1 for the correction", "known_error": "Seven anion vacancies' levels were 0.5 eV from measured ones on average."}, "notes": ["The remaining notes are on the crystal's structure and ground state.", "The gap of a halide in r²SCAN+rVV10 is typically 25 to 35% too narrow, by our tests."], "caution": "Some of these results are doubtful; see the notes after them.", "structure": {"cell": {"a": 16.938, "b": 4.642, "c": 9.758, "beta": 110.91}, "sites": [["Sr", "4e", 0, 0.0509, 0.25], ["Te", "8f", 0.1578, 0.4648, 0.5598], ["F", "8f", 0.0587, 0.251, 0.5502], ["F", "8f", 0.0692, 0.4181, 0.8636], ["F", "8f", 0.1055, 0.2657, 0.1567], ["F", "8f", 0.1653, 0.1006, 0.4532], ["F", "8f", 0.2019, 0.2629, 0.7459]], "relaxed_in": "r²SCAN+rVV10", "starting_structure": "a calculated one from the Open Quantum Materials Database"}, "values": {"host_band_gap_eV": 6.56, "stable_charges": null, "transition_levels": [{"charges": "+1/-1", "above_valence_band_eV": null, "below_conduction_band_eV": null}]}, "ground_state": {"method": "r²SCAN+rVV10", "program": "our DFT code", "energy_above_hull_meV_per_atom": 0, "magnetic_order": "none"}, "notes_on_the_results": {"notes": ["Charges from +1 to −1 were calculated, in a supercell of 78 atoms whose images lie 9.8 Å apart. There, at one mean-value k-point, away from Γ, VASP relaxed seven defect structures with PBEsol, and then, with r²SCAN+rVV10, the best at each charge that the defect held. A relaxation stops, often at its first step in the second functional, once it is predicted to gain under 4 meV more in the first or 8 meV in the second, and that gain is counted. One that runs out of steps may have up to 50 meV left. The size correction (after Kumagai and Oba) uses a static permittivity of 7.6 to 13.2 by axis. Of three sites it is on the one that is lowest at a charge of +1, by 0.03 and 0.17 eV in PBEsol. Its other charges were started only there, and on another site its levels may differ. Of the five sites that F has, only three were calculated.", "VASP then ran HSE06 on three of the defect's structures and on the perfect cell, with the atoms held. Those are the states that were stable in r²SCAN or might become so, and the hybrid hasn't tested any other charge. The valence-band top is the perfect cell's highest level, moved by r²SCAN's step from its k-point to the true top, and the gap of 6.6 eV is HSE06's by our DFT code. These values leave out spin–orbit coupling, which narrows the ground state's gap by 0.10 eV.", "The study in r²SCAN has these doubts. At a charge of −1, but for the move of the conduction-band bottom to HSE06's, electrons are bound hardly more deeply than in the perfect crystal, if at all, and may lie on the host. So that charge isn't counted. Whether a charge more negative than +1 is stable isn't known, since that turns on an energy that this method can't give. The hybrid ran only on its structures, so a level beside a charge of −1 isn't settled here either.", "As the Fermi level rises through the gap, the defect's charge seems to go from +1 to −1. (+1/−1) isn't settled, and came out 4.08 eV above the valence-band top and 2.48 eV below the conduction-band bottom. It takes more than one electron at once (negative U), and there the charge 0 lies 0.14 eV higher.", "Counting from the valence-band top, the study from r²SCAN+rVV10's energies, in the same gap, has (+1/−1) at 3.88 eV. Not all of that study's levels are settled.", "At a charge of +1, its nearest Te (at first 1.92 Å away) moves about 0.35 Å outwards. At a charge of −1, its nearest Te (at first 1.92 Å away) moves about 0.45 Å inwards.", "HSE06 often makes so wide a gap too narrow, by a few tenths of an eV or, in the widest, by over 2 eV, so levels may lie further from one edge or both than is given, and one just inside the true gap may be missed."]}, "run_times": {"this_property": ["Our DFT code, r²SCAN single point (26 atoms, 36 k-points): 19 s on 4 vCPUs (AMD EPYC).", "Our DFT code, r²SCAN single point (26 atoms, 108 k-points): 11 s on 16 vCPUs (AMD EPYC).", "Our DFT code, r²SCAN single point with band energies, 3 runs (26 atoms, 36 k-points): from 8 s (bands at 15 k-points) to 17 s (bands at 33 k-points) on 16 vCPUs (AMD EPYC), summing to 38 s.", "Our DFT code, HSE06 single point with band energies (26 atoms, 16 k-points, bands at 4 k-points): 89 s on 16 vCPUs (AMD EPYC).", "Our DFT code, r²SCAN single point with band energies (26 atoms, 60 k-points, bands at 4 k-points): 8 s on 16 vCPUs (AMD EPYC).", "Our DFT code, r²SCAN DFPT Γ-point phonons, permittivity and Born charges with their ground state (26 atoms, 36 k-points, further k-points of its own for the field's response): 61 s on 16 vCPUs (AMD EPYC).", "pydefect, finite-size charge corrections, 8 runs: 2 to 3 s each on 4 vCPUs (AMD EPYC), summing to 19 s.", "Its runs, timed or not, include those on the perfect crystal, and the semilocal search for the defect's structures."]}}